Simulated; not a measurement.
{"formula": "Mg2Pd6B", "space_group": "P4/mmm", "property": "orbital make-up of the electronic states", "method": {"name": "r²SCAN, with Löwdin's projections of the states", "program": "our DFT code", "known_error": "In our tests on 61 crystals, our DFT code and VASP agreed within 0.05 eV on a centre and 1 point on a share nine times in ten, but another choice of orbitals often changes a share by 10 to 60% of itself, and typically moves a centre by 0.1 eV, or by 0.3 for an early metal's d and 0.7 for a metal's p."}, "notes": ["Our DFT code projects the states on free atoms' orbitals, made orthogonal by Löwdin's method, and our own script averages over energy, so counts and shares are approximate.", "A shell's centre is the mean energy of the middle 80% of its filled states, over all its element's atoms, and its marks are the means around their 10% and 90% points. Its count includes its share of the bonds, so a formally empty shell has one too.", "Energies are from the Fermi level, and states are counted down to −12 eV, or −17 for B 2p. A shell may have gaps between its marks, so its centre is a mean and needn't be a level. Weight in a distant band can pull a mark far out, and the centre too.", "Densities of states are of both spins, and are converged to about 5%, except beside narrow peaks and in dips. Those at the Fermi level are averaged over about 0.1 eV, so beside a steep edge they take in its tail."], "caution": "Some of these results are doubtful; see the notes after them.", "values": {"filled_shells": {"Pd 4d": {"electrons_per_atom": 9.4, "centre_eV": -2.87, "lower_mark_eV": -4.9, "upper_mark_eV": -1.1}, "B 2p": {"electrons_per_atom": 2.4, "centre_eV": -4.98, "lower_mark_eV": -6.5, "upper_mark_eV": -1.4}}, "states_at_the_fermi_level_per_eV_per_atom": 0.3, "mean_states_per_eV_per_atom_in_ranges_from_the_fermi_level": {"−1.5 to 0 eV": 0.82, "−0.3 to 0 eV": 0.37, "0 to 0.3 eV": 0.22, "0 to 1.5 eV": 0.26}, "shares_at_the_fermi_level_percent": {"Pd 4d": 38, "B 2p": 7, "the rest": 55}, "states_at_the_fermi_level_per_eV_per_atom_of_its_element": {"Pd 4d": 0.17, "B 2p": 0.2}}, "structure": {"cell": {"a": 4.161, "c": 7.622}, "sites": [["Mg", "2g", 0, 0, 0.2607], ["Pd", "2e", 0, 0.5, 0.5], ["Pd", "2f", 0, 0.5, 0], ["Pd", "2h", 0.5, 0.5, 0.265], ["B", "1c", 0.5, 0.5, 0]], "relaxed_in": "r²SCAN", "starting_structure": "a calculated one, made by putting other elements into a structure from the Materials Project or the Crystallography Open Database and relaxing it with the learned potential PET-OMat"}, "ground_state": {"method": "r²SCAN", "program": "our DFT code", "energy_above_hull_meV_per_atom": 68, "magnetic_order": "none"}, "notes_on_the_results": {"notes": ["Within 1.5 eV of the Fermi level the density of states, per eV and atom and averaged over about 0.1 eV, is highest (1.83) at the lower end of that range. Within 1.5 eV of the Fermi level it is lowest (0.15) at +0.35 eV.", "The rest of the states lies in shells that aren't named, such as most elements' outer s, or in no orbital, as between the atoms. At the Fermi level it is so large that the named shells are a poor description. Most metals' empty p shells aren't projected on, so their neighbours' counts and shares take in part of that weight.", "The remaining notes are on the crystal's structure and ground state.", "The crystal lies 68 meV per atom above another structure of this formula, one from Alexandria in space group Fm-3m."]}, "run_times": {"this_property": ["Our DFT code, r²SCAN single point with density of states (9 atoms, 405 k-points, 2,304-point k-mesh for the density of states): 16 s on 16 vCPUs (AMD EPYC)."]}}